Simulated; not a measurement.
{"formula": "TiNi9Zn2", "space_group": "P4/mmm", "property": "magnetic ground state among collinear orders", "method": {"name": "r²SCAN", "program": "dft", "known_error": "On metals of V to Ni other than oxides and halides in our tests, it told rightly whether a magnet has a net moment or is an antiferromagnet in 82 of 96, made strong magnets' net moments 14% too large on average, and gave moments to 13 of 22 that have no magnetic order. Its competing phases and elements may have used any of our builds. Put on one zero, their energies agreed within 0.13 meV per atom in nine of ten, but about one magnetic run in fifty ended in another state."}, "notes": ["The moments are spins alone, and a site's is that within a sphere whose radius is about 0.4 of its atom's shortest bond.", "A label such as Ni1 counts that element's sites, in the structure's order.", "Moments that are too large can reverse the polarisation's sign, as they do in iron.", "In our tests r²SCAN made most magnetic metals' net moments too large, a few by over half. A weak moment can be several times too large, and even a large one may not be real."], "caution": "Some of these results are doubtful; see the notes after them.", "structure": {"cell": {"a": 3.551, "c": 10.6}, "sites": [["Ti", "1a", 0, 0, 0], ["Ni", "1c", 0.5, 0.5, 0], ["Ni", "2e", 0, 0.5, 0.5], ["Ni", "2h", 0.5, 0.5, 0.3337], ["Ni", "4i", 0, 0.5, 0.1685], ["Zn", "2g", 0, 0, 0.3357]], "relaxed_in": "r²SCAN", "starting_structure": "a calculated one from the Alexandria database"}, "values": {"magnetic_order": "ferromagnetic", "kind_of_order_is_decided_in_this_method": false, "net_moment_μB_per_formula_unit": 2.91, "magnetisation_T": 0.25, "site_moments_μB": {"Ti": -0.16, "Ni1": 0.19, "Ni2": 0.53, "Ni3": 0.51, "Ni4": 0.32}, "spin_polarisation_at_fermi_level_percent": -61, "list_of_orders": [{"order": "parallel spins", "energy_meV_per_magnetic_atom": 0}, {"order": "spins opposed in all of the Ni4–Ni4 pairs at 3.57 Å (0.3 to 0.5 μB on only 8/9 of the Ni)", "energy_meV_per_magnetic_atom": 4.5}, {"order": "no moments", "energy_meV_per_magnetic_atom": 37}]}, "ground_state": {"method": "r²SCAN", "program": "dft", "energy_above_hull_meV_per_atom": 6}, "notes_on_the_results": {"notes": ["By their coarse meshes of k-points, the list's energies can be several meV off.", "The polarisation is averaged over about 0.1 eV, and is negative since it favours the minority spin.", "The magnetic order is undecided, since the lowest states are too close to rank with confidence. One of them has opposed spins and no net moment, and the values are for another.", "This is the lowest state found from 12 collinear starts. The list's distances and energies, per magnetic atom, are from rougher runs with fewer k-points, on the structure relaxed from parallel spins. With the full k-points, and relaxed only where that promised a gain, the best other state lies 3.9 meV per magnetic atom higher. The atoms that count as magnetic here are 8/9 of the Ni."]}}